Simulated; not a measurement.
{"formula": "Ti2FeIr", "space_group": "P4/mmm", "property": "relaxed structure and formation energy", "method": {"name": "r²SCAN", "program": "dft", "known_error": "On magnetic metals in our tests, it missed measured formation enthalpies by 0.08 eV per atom and volumes by 2% on average. Its competing phases and elements may have used any of our builds. Put on one zero, their energies agreed within 0.13 meV per atom in nine of ten, but about one magnetic run in fifty ended in another state."}, "notes": ["A learned potential took the relaxation's first steps, and DFT finished it. No distortion of lower symmetry was looked for, except any that an order of spins or orbitals brings, so the crystal may be unstable against one.", "The values with spin–orbit coupling rest on a further run, with no atom moved and the spins started along c. All the others leave it out.", "The hull is built from a list of measured and predicted phases of these elements, in the same method. Most of those were relaxed by a learned potential and then loosely by DFT, which in a few left the potential's cell as it was.", "In our tests the cohesive energies of 22 transition metals missed by 0.4 eV per atom on average, and a compound carries its elements' errors in proportion.", "The states at the Fermi level are averaged over about 0.1 eV.", "The formation energy is relative to ω-Ti (lower in r²SCAN than its usual form), ferromagnetic bcc Fe and fcc Ir.", "r²SCAN puts the magnetic metals Cr, Fe and Co too low in energy beside many of their compounds, so one that has been made can seem unstable, most of all where that element is among its competing phases. In our tests, the formation energies of CoSb, Co₂P, Zr₂Co, HfCo₂, FeGe, FeSi and Cr₃Si lay about 0.1 to 0.2 eV per atom above measured ones, but those of Pt's alloys with Cr or Fe (CrPt₃, FePt, FePt₃ and Fe₃Pt) lay about as far below.", "r²SCAN can give a metal moments that are too large, or that the real one lacks, and can choose the wrong order."], "structure": {"cell": {"a": 4.345, "c": 3.024}, "sites": [["Ti", "2e", 0, 0.5, 0.5], ["Fe", "1a", 0, 0, 0], ["Ir", "1c", 0.5, 0.5, 0]], "relaxed_in": "r²SCAN", "before_relaxation": {"source": "a calculated one from the Open Quantum Materials Database", "space_group": "P4/mmm", "cell": {"a": 4.318, "c": 3.039}, "sites": [["Ti", "2e", 0, 0.5, 0.5], ["Fe", "1a", 0, 0, 0], ["Ir", "1c", 0.5, 0.5, 0]]}}, "values": {"formation_energy_eV_per_atom": -0.639, "energy_above_hull_meV_per_atom": 30, "cohesive_energy_eV_per_atom": 5.93, "band_gap_eV": 0.0, "states_at_fermi_level_per_eV_per_atom": 0.51, "unenhanced_sommerfeld_coefficient_mJ_per_K2_per_mol_of_atoms": 1.19, "density_g_per_cm3": 10.0, "volume_Å3_per_atom": 14.27, "magnetic_order": "ferromagnetic", "kind_of_order_is_decided_in_this_method": true, "net_moment_μB_per_formula_unit": 0.85, "formation_energy_with_spin_orbit_eV_per_atom": -0.638, "band_gap_with_spin_orbit_eV": 0.0, "states_at_fermi_level_with_spin_orbit_per_eV_per_atom": 0.52, "dimensions_of_bonding": 3, "is_polar": false, "nearest_neighbours_Å": {"Ti–Fe": 2.65, "Ti–Ir": 2.65}, "neighbours": {"Ti": "4 Fe at 2.65 Å, 4 Ir at 2.65 Å and 6 Ti (2 at 3.02 and 4 at 3.07 Å)", "Fe": "8 Ti at 2.65 Å, 2 Fe at 3.02 Å and 4 Ir at 3.07 Å", "Ir": "8 Ti at 2.65 Å, 2 Ir at 3.02 Å and 4 Fe at 3.07 Å"}, "lowest_mixture_of_other_formulas": [{"formula": "TiFe2", "space_group": "Fd-3m", "share_of_atoms": 0.375, "formation_energy_eV_per_atom": -0.218, "structure_is_by_analogy": true}, {"formula": "Ti2Ir", "space_group": "I4/mmm", "share_of_atoms": 0.375, "formation_energy_eV_per_atom": -0.781, "structure_is_by_analogy": true}, {"formula": "TiIr", "space_group": "Cmmm", "share_of_atoms": 0.25, "formation_energy_eV_per_atom": -0.957, "structure_is_from": "OQMD"}], "energy_above_that_mixture_meV_per_atom": -25}, "notes_on_the_results": {"notes": ["The crystal lies 30 meV per atom above another structure of this formula, one from the Materials Project in space group Fm-3m. That structure has a formation energy of −0.669 eV per atom and 14.2 Å³ per atom, and is listed with 4 atoms in its primitive cell. On its own mesh of k-points, that structure's gap is zero in r²SCAN.", "The TiFe₂ in the mixture lies 7 meV per atom below a measured form, which is in space group P6_3/mmc (COD 1539904)."]}, "run_times": {"relaxation_and_ground_state": ["The learned potential PET-OMat, first guess at the structure, which DFT may not use (4 atoms): 8 s on 4 vCPUs (AMD EPYC).", "r²SCAN single point, 4 runs (4 atoms, spin-polarised): from 5 s (160 k-points) to 20 s (512 k-points, light settings) on 4 vCPUs (Intel Xeon), summing to 45 s.", "r²SCAN relaxation (4 atoms, 648 k-points, spin-polarised, 6 steps): 11 s on 4 vCPUs (Intel Xeon).", "r²SCAN relaxation, 2 runs (spin-polarised, 5 steps): 17 s (4 atoms, 3,630 k-points) and 17 s (8 atoms, 350 k-points) on 16 vCPUs (Intel Xeon).", "r²SCAN single point, 15 runs: from 4 s (4 atoms, 512 k-points, light settings) to 63 s (16 atoms, 128 k-points, spin-polarised, light settings) on 4 vCPUs (Intel Xeon), summing to 5.3 min.", "r²SCAN single point with band energies (4 atoms, 3,630 k-points, bands at 344 k-points, spin-polarised): 18 s on 16 vCPUs (Intel Xeon).", "r²SCAN single point with density of states (4 atoms, 2,662 k-points, spin-polarised): 25 s on 4 vCPUs (Intel Xeon).", "r²SCAN+SOC single point with density of states (4 atoms, 2,662 k-points): 26 s on 16 vCPUs (Intel Xeon).", "Together these used 48 vCPU-minutes."]}}